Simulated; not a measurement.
{"formula": "Na14Mn2O9", "space_group": "P-3", "property": "a calculation that gave no result", "of": {"calculation": "a search for hops in a learned potential", "settings": {"ion": "O", "by": "interstitial"}}, "method": {"name": "a search for hops in a learned potential, for the crystal as relaxed in r²SCAN+U (U = 1.7 eV on Mn)", "program": "UPET 0.3.1, and the DFT code"}, "notes": ["The remaining notes are on the crystal's structure and ground state.", "In our tests on oxides of divalent Mn or Ni, the gap in r²SCAN with a U was mostly too narrow, by up to 1.8 eV.", "r²SCAN+U can choose the wrong magnetic order, or give one to a crystal that really has none."], "structure": {"cell": {"a": 6.625, "c": 9.287}, "sites": [["Na", "2c", 0, 0, 0.2522], ["Na", "6g", 0.0398, 0.36, 0.0912], ["Na", "6g", 0.0663, 0.6901, 0.4088], ["Mn", "2d", "1/3", "2/3", 0.7379], ["O", "1a", 0, 0, 0], ["O", "2d", "1/3", "2/3", 0.9615], ["O", "6g", 0.0525, 0.6953, 0.6625]], "relaxed_in": "r²SCAN+U (U = 1.7 eV on Mn)", "starting_structure": "a measured one from the Crystallography Open Database"}, "ground_state": {"method": "r²SCAN+U", "program": "dft", "energy_above_hull_meV_per_atom": 0, "magnetic_order": "ferromagnetic"}, "notes_on_the_results": {"notes": ["No barrier is given for interstitial O, since the search in the learned potential failed to reach the saddle of a hop that may decide the barrier. So DFT had no sound path to calculate. The search ran in the learned potential PET-OMat, in a supercell of 75 atoms that repeats every 11.4 Å, with the crystal's lattice held. The interstitial and its saddles were then relaxed again in a cell of 300 atoms (16.2 Å), whose energies are given. The potential has no notion of charge. The interstitial can rest in several forms. Form A is at (0.66, 0.03, 0.18), with 1 Mn at 1.84 Å and 6 Na at 2.23 to 2.52 Å. Form B, which is 0.26 eV higher, is at (0.67, 0.33, 0.48), with 1 Mn at 1.81 Å and 6 Na at 2.15 to 2.48 Å. Form C, which is 0.59 eV higher, is at (0.33, 0.67, 0.22), with 6 Na at 2.19 to 2.28 Å and 4 O at 2.79 to 2.99 Å. Form D, which is 0.88 eV higher, is a pair of O atoms 1.50 Å apart that share one O1 site. Energies are counted from the interstitial's lowest form. The interstitial's lowest hops are one from form A to form B, in which 2 atoms move together, by 2.55 and 2.36 Å, with its saddle at 0.72 eV; one from form A to form A, in which 2 atoms move together, by 2.55 and 2.39 Å, at 0.77 eV; one from form A to form B, in which 2 atoms move, but not in step, by 3.07 and 2.35 Å, at 0.79 eV; one from form A to form A, in which 2 atoms move together, by 2.37 and 2.37 Å, at 0.82 eV; one from form A to form C, in which 2 atoms move, but not in step, by 4.18 and 2.37 Å, at 0.82 eV. Of 68 candidate hops, 26 were followed to a saddle. The search dropped 3 of the 68 beforehand, for lying over about 5 eV halfway or for sliding to another resting place. As the potential relaxes them, without DFT, the hops that it followed to a saddle cross the crystal in the ab plane at 0.79 eV, which is at best an upper limit. That figure doesn't count as a value. Halfway along, and roughly relaxed by the potential in the smaller cell, 2 hops whose saddles weren't reached lie at 0.59 eV (though its saddle is probably over 0.74) and 0.89 eV. The search broke down there, so that is no result. Their bands had their highest images at 2.75 eV and 11.97 eV when given up, which is no result either. Every barrier, place, length and energy here, but the perfect crystal's, comes from structures that the learned potential relaxed and DFT didn't. Fixed settings of the search for hops, unless a run says otherwise: BFGS relaxes the defect's forms to 0.015 eV/Å or for 150 steps, whichever comes first. Each hop is first relaxed halfway along, in up to 5 of the roomiest ways past the atoms in between. Only hops that may bear on a barrier, and a few more, get a band, by one of those ways. Another way gets one only if its middle lies below that band's top, so a lower way can be missed. A band starts with 5 to 9 images between its ends, and has springs of 1 eV/Å² and the improved tangent. FIRE moves it to 0.3 eV/Å or for 25 steps, and then, with its top image climbing and looser limits for the others, to 0.04 eV/Å or for 80 steps. A band that passes a resting place is split there. A top image that hasn't settled is then moved on its own, by BFGS. A hop is given up if its ends relax to other places, if over 0.12 eV/Å is left on its top image, or if an atom jumps over 2.2 Å between images. In a larger cell BFGS relaxes each form and saddle to 0.01 eV/Å or for 110 steps, with a saddle kept from moving along its unstable mode, or along its band if none is found. It counts as lost there if its fastest atom's distance to one of its 4 nearest neighbours changes by over 0.3 Å. Any band still running 120 minutes into the search is stopped, and so is any relaxation at 180 minutes. Fixed settings of the denser bands in PET-OMat: up to 12 hops that still have no saddle, and may decide the easiest path or the barrier that was asked for, get such bands from two starts, and keep the lower. Those have 7 to 35 images between their ends, whatever number the run has set, and springs of 5 eV/Å². FIRE moves them whole for up to 250 steps, and only then do their top images climb, by BFGS. They are given up 220 minutes into the search, and in this potential the search's other two limits on time are 180 minutes longer than usual. Within one search, any second potential only recalculates the energies, with no atom moved, and its figures aren't given here."]}, "run_times": {"this_calculation": ["The learned potential PET-OMat, relaxations and nudged elastic bands for an interstitial's hops, then single points of the smaller cell in MACE-MPA-0 (76 atoms, at least 26 paths, minima and saddles relaxed again with 301 atoms): 4.3 h on 16 vCPUs (AMD EPYC)."]}}